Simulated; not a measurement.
{"formula": "Ba3ScPu2O9", "space_group": "P-3m1", "property": "relaxed structure and formation energy", "method": {"name": "r²SCAN", "program": "dft", "known_error": "On compounds of Pa to Cm in our tests, with or without rVV10, it missed over 50 measured formation enthalpies by 0.07 to 0.08 eV per atom and 147 volumes by 2.2% on average."}, "notes": ["A learned potential took the relaxation's first steps, and DFT finished it. No distortion of lower symmetry was looked for, except any that an order of spins or orbitals brings, so the crystal may be unstable against one.", "The values with spin–orbit coupling rest on a further run, with no atom moved and the spins started along c. All the others leave it out. With Pa to Cm we haven't tested the coupling's effect on the formation energy against measurement, and it can differ much between functionals and between programs.", "The hull is built from a list of measured and predicted phases of these elements, in the same method. Most of those were relaxed by a learned potential and then loosely by DFT, which in a few left the potential's cell as it was.", "In our tests the cohesive energies of 22 transition metals missed by 0.4 eV per atom on average, and a compound carries its elements' errors in proportion.", "In our tests the cohesive energies of Th to Cm missed by up to 1 eV per atom.", "The density takes Pu's mass number as 244.", "The states at the Fermi level are averaged over about 0.1 eV.", "A label such as Ba1 counts that element's sites, in the structure's order.", "The formation energy is relative to bcc Ba, hcp Sc (ferromagnetic in r²SCAN, unlike the real metal; the moments lower that metal by about 40 meV per Sc atom), distorted δ-Pu (not its usual form, antiferromagnetic in r²SCAN, unlike the real metal) and O₂ molecules.", "Our list of phases has no other structure of this formula, so none was compared.", "A partly filled 5f shell has several states in r²SCAN, and a calculation can end in one that is up to 0.1 eV per atom above the lowest, with another gap and another ranking of the magnetic orders.", "The moments on plutonium are the spins alone, without the orbital moment, which opposes the spin and is usually as large or larger. The real moments on plutonium, and their order, may be quite different, or they may vanish.", "Plutonium has no stable isotope, so this crystal is radioactive.", "r²SCAN can give a metal moments that are too large, or that the real one lacks, and can choose the wrong order."], "structure": {"cell": {"a": 6.054, "c": 7.445}, "sites": [["Ba", "1a", 0, 0, 0], ["Ba", "2d", "1/3", "2/3", 0.3434], ["Sc", "1b", 0, 0, 0.5], ["Pu", "2d", "1/3", "2/3", 0.826], ["O", "3e", 0.5, 0, 0], ["O", "6i", 0.165, 0.835, 0.6632]], "relaxed_in": "r²SCAN", "before_relaxation": {"source": "a calculated one from the Alexandria database", "space_group": "P-3m1", "cell": {"a": 6.093, "c": 7.495}, "sites": [["Ba", "1a", 0, 0, 0], ["Ba", "2d", "1/3", "2/3", 0.344], ["Sc", "1b", 0, 0, 0.5], ["Pu", "2d", "1/3", "2/3", 0.8274], ["O", "3e", 0.5, 0, 0], ["O", "6i", 0.1654, 0.8346, 0.664]]}}, "values": {"formation_energy_eV_per_atom": -3.344, "energy_above_hull_meV_per_atom": 20, "cohesive_energy_eV_per_atom": 6.16, "band_gap_eV": 0.0, "states_at_fermi_level_per_eV_per_atom": 0.74, "unenhanced_sommerfeld_coefficient_mJ_per_K2_per_mol_of_atoms": 1.76, "density_g_per_cm3": 7.65, "volume_Å3_per_atom": 15.75, "magnetic_order": "antiferromagnetic", "kind_of_order_is_decided_in_this_method": true, "net_moment_μB_per_formula_unit": 0.0, "formation_energy_with_spin_orbit_eV_per_atom": -3.386, "band_gap_with_spin_orbit_eV": 0.0, "states_at_fermi_level_with_spin_orbit_per_eV_per_atom": 0.79, "dimensions_of_bonding": 3, "is_polar": false, "nearest_neighbours_Å": {"Sc–O": 2.11, "Pu–O": 2.14, "Ba–O": 2.96}, "neighbours": {"Ba1": "12 O (6 at 3.03 and 6 at 3.05 Å) [BaO₁₂ cuboctahedron]", "Ba2": "12 O (3 at 2.96, 6 at 3.03 and 3 at 3.10 Å) [BaO₁₂ cuboctahedron]", "Sc": "6 O at 2.11 Å [ScO₆ octahedron]", "Pu": "6 O (3 at 2.14 and 3 at 2.18 Å) [PuO₆ octahedron]", "O1": "2 Pu at 2.18 Å (180° apart) and 4 Ba (2 at 3.03 and 2 at 3.10 Å)", "O2": "1 Sc at 2.11 Å, 1 Pu at 2.14 Å and 4 Ba (1 at 2.96, 2 at 3.03 and 1 at 3.05 Å)"}, "shortest_distances_of_other_pairs_Å": {"Ba–Pu": 3.59, "Ba–Sc": 3.68}, "lowest_mixture_of_other_formulas": [{"formula": "Ba2ScPuO6", "space_group": "Fm-3m", "share_of_atoms": 0.667, "formation_energy_eV_per_atom": -3.375, "structure_is_by_analogy": true}, {"formula": "BaPuO3", "space_group": "Pnma", "share_of_atoms": 0.333, "formation_energy_eV_per_atom": -3.34, "structure_is_from": "the Materials Project"}], "energy_above_that_mixture_meV_per_atom": 20}, "notes_on_the_results": {"notes": ["Through its 12 O, Ba1 shares faces with 6 Ba, 2 Sc and 6 Pu, and corners with 12 Ba. Through its 12 O, Ba2 shares faces with 6 Ba, 3 Sc and 5 Pu, and corners with 12 Ba. Through its 6 O, Sc shares faces with 8 Ba, and corners with 6 Pu. Through its 6 O, Pu shares faces with 8 Ba, and corners with 3 Sc and 3 Pu (Pu–O–Pu 180°).", "Any gap is under 0.05 eV. Its Fermi level lies less than 0.1 eV above a gap of about 0.7 eV, with 1 electron between them for every 15 atoms, and less than 0.1 eV below a gap of about 1.0 eV, with 1 hole between them for every 15 atoms. r²SCAN puts the filled 5f levels of plutonium too high and the empty ones too low, which can close a gap. Such salts are usually insulators, so the real crystal may well have a gap."]}, "run_times": {"relaxation_and_ground_state": ["The learned potential PET-OMat, first guess at the structure, which DFT may not use (15 atoms): 7 s on 4 vCPUs (AMD EPYC).", "r²SCAN single point, 12 runs (15 atoms, spin-polarised): from 28 s to 3.3 min (both of those: 4×4×4 k-mesh, light settings) on 4 vCPUs (Intel Xeon), summing to 20 min.", "r²SCAN single point, 9 runs (spin-polarised): from 15 s (30 atoms, 50 k-points, light settings) to 5.8 min (15 atoms, 448 k-points) on 16 vCPUs, summing to 13 min.", "r²SCAN relaxation, 6 runs (15 atoms, spin-polarised): from 63 s to 5.2 min (both of those: 144 k-points, 6 steps) on 16 vCPUs, summing to 17 min.", "r²SCAN single point with band energies, 3 runs (15 atoms, 448 k-points, bands at 117 k-points, spin-polarised): 69 s to 6.8 min each on 16 vCPUs, summing to 9.9 min.", "r²SCAN single point with density of states (15 atoms, 100 k-points, 800-point k-mesh for the density of states, spin-polarised): 39 s on 16 vCPUs (Intel Xeon).", "r²SCAN+SOC single point with density of states (15 atoms, 100 k-points, 800-point k-mesh for the density of states): 10 min on 16 vCPUs (Intel Xeon).", "Together these used 15 vCPU-hours."]}}